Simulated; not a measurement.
{"formula": "Pd6Sb2As", "space_group": "P-62m", "property": "relaxed structure and formation energy", "method": {"name": "r²SCAN", "program": "dft", "known_error": "On compounds other than oxides and halides in our tests, it missed measured formation enthalpies by 0.06 eV per atom and volumes by 1.6% on average. Its competing phases and elements may have used any of our builds. Put on one zero, their energies agreed within 0.13 meV per atom in nine of ten, but about one magnetic run in fifty ended in another state."}, "notes": ["DFT took every step of the relaxation. No distortion of lower symmetry was looked for, except any that an order of spins or orbitals brings, so the crystal may be unstable against one.", "The values with spin–orbit coupling rest on a further run, with no atom moved. All the others leave it out.", "The hull is built from a list of measured and predicted phases of these elements, in the same method. Most of those were relaxed by a learned potential and then loosely by DFT, which in a few left the potential's cell as it was.", "In our tests the cohesive energies of 22 transition metals missed by 0.4 eV per atom on average, and a compound carries its elements' errors in proportion.", "The states at the Fermi level are averaged over about 0.1 eV.", "A label such as Pd1 counts that element's sites, in the structure's order.", "The formation energy is relative to fcc Pd (ferromagnetic in r²SCAN, unlike the real metal; the moments lower that metal by about 10 meV per Pd atom), rhombohedral Sb and black As (not its usual form).", "Our list of phases has no other structure of this formula, so none was compared."], "values": {"formation_energy_eV_per_atom": -0.386, "energy_above_hull_meV_per_atom": 46, "cohesive_energy_eV_per_atom": 4.0, "band_gap_eV": 0.0, "states_at_fermi_level_per_eV_per_atom": 0.63, "unenhanced_sommerfeld_coefficient_mJ_per_K2_per_mol_of_atoms": 1.47, "density_g_per_cm3": 10.58, "volume_Å3_per_atom": 16.68, "magnetic_order": "none", "formation_energy_with_spin_orbit_eV_per_atom": -0.378, "band_gap_with_spin_orbit_eV": 0.0, "states_at_fermi_level_with_spin_orbit_per_eV_per_atom": 0.62, "dimensions_of_bonding": 3, "is_polar": false, "nearest_neighbours_Å": {"Pd–As": 2.59, "Pd–Sb": 2.66}, "neighbours": {"Pd1": "2 As at 2.59 Å, 2 Sb at 2.66 Å and 8 Pd (4 at 2.94, 2 at 3.03 and 2 at 3.26 Å)", "Pd2": "1 As at 2.73 Å, 4 Sb at 2.82 Å and 8 Pd (4 at 2.94, 2 at 3.03 and 2 at 3.26 Å)", "Sb": "9 Pd (3 at 2.66 and 6 at 2.82 Å)", "As": "9 Pd (6 at 2.59 and 3 at 2.73 Å)"}, "shortest_distances_of_other_pairs_Å": {"Sb–Sb": 3.26}, "lowest_mixture_of_other_formulas": [{"formula": "Pd8Sb3", "space_group": "R-3c", "share_of_atoms": 0.808, "formation_energy_eV_per_atom": -0.45, "structure_is_from": "the Materials Project"}, {"formula": "PdAs2", "space_group": "Pa-3", "share_of_atoms": 0.154, "formation_energy_eV_per_atom": -0.345, "structure_is_from": "the Materials Project"}, {"formula": "Pd16SbAs5", "space_group": "P-1", "share_of_atoms": 0.038, "formation_energy_eV_per_atom": -0.391}], "energy_above_that_mixture_meV_per_atom": 46}, "structure": {"cell": {"a": 7.297, "c": 3.256}, "sites": [["Pd", "3f", 0.2767, 0, 0], ["Pd", "3g", 0.6262, 0, 0.5], ["Sb", "2c", "1/3", "2/3", 0], ["As", "1b", 0, 0, 0.5]], "relaxed_in": "r²SCAN", "before_relaxation": {"source": "a calculated one from the Alexandria database", "space_group": "P-62m", "cell": {"a": 7.377, "c": 3.263}, "sites": [["Pd", "3f", 0.2782, 0, 0], ["Pd", "3g", 0.6283, 0, 0.5], ["Sb", "2c", "1/3", "2/3", 0], ["As", "1b", 0, 0, 0.5]]}}, "notes_on_the_results": {"notes": ["No lower state came from starting with parallel or opposed spins."]}, "run_times": {"relaxation_and_ground_state": ["The learned potential PET-MAD, first guess at the structure, which DFT may not use (9 atoms): 13 s on 4 vCPUs (AMD EPYC).", "r²SCAN single point, 16 runs (9 atoms): from 10 s (250 k-points, light settings) to 35 s (275 k-points, spin-polarised, light settings) on 4 vCPUs (AMD EPYC), summing to 4.5 min.", "r²SCAN single point, 2 runs (18 atoms, spin-polarised, light settings): 8 s (150 k-points) and 20 s (198 k-points) on 16 vCPUs (AMD EPYC).", "r²SCAN relaxation, 3 runs (9 atoms): from 12 s (128 k-points, 4 steps) to 37 s (360 k-points, 5 steps) on 4 vCPUs (AMD EPYC), summing to 81 s.", "r²SCAN relaxation, 2 runs (9 atoms, 5 steps): 13 s (686 k-points) and 14 s (735 k-points) on 16 vCPUs (AMD EPYC).", "r²SCAN single point with band energies (9 atoms, 432 k-points, bands at 144 k-points): 15 s on 16 vCPUs (AMD EPYC).", "r²SCAN single point with density of states (9 atoms, 144 k-points, 1,152-point k-mesh for the density of states): 20 s on 4 vCPUs (AMD EPYC).", "r²SCAN+SOC single point with density of states (9 atoms, 144 k-points, 1,152-point k-mesh for the density of states): 23 s on 16 vCPUs (AMD EPYC).", "Together these used 51 vCPU-minutes."]}}